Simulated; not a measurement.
{"formula": "AgMn5I12", "space_group": "C2/m", "property": "electric field gradients and quadrupole couplings", "method": {"name": "r²SCAN+U+rVV10 (U = 1.7 eV on Mn)", "program": "dft", "known_error": "In our tests on 74 crystals, none a known magnet or with a U, 83 quadrupole couplings lay typically 10% from the measured ones, but small ones can be far off, and in four salts with nearly degenerate d orbitals Fe's Mössbauer splittings were mostly 1.6 to 3 times too large."}, "notes": ["The gradients are for atoms at rest. Vzz is the tensor's principal value of largest size. A coupling is the size of eQVzz/h, for the isotope's tabulated quadrupole moment Q (Stone, IAEA, INDC(NDS)-0833, 2021). A site's number counts its element's sites in the structure's order.", "Spin–orbit coupling is left out, which can move the gradients at and beside I. In our tests it moved some heavy elements' by next to nothing, and Bi's in Bi₂Se₃ by over half.", "The gradients are those of the magnetic state, whose order, uneven filling of the orbitals or slight distortion can give a site a gradient or an asymmetry that the structure's symmetry forbids. Where it makes a site's atoms differ, the largest is given. An NQR line leaves out the hyperfine field of that order, which would split it.", "The remaining notes are on the crystal's structure and ground state.", "r²SCAN+U+rVV10 can choose the wrong magnetic order, or give one to a crystal that really has none."], "caution": "Some of these results are doubtful; see the notes after them.", "values": {"sites": {"Ag": {"Vzz_1e21_V_per_m2": 2.34, "asymmetry": 0.03}, "Mn1": {"Vzz_1e21_V_per_m2": -0.13, "asymmetry": 0.27, "isotope": "55Mn", "quadrupole_coupling_size_MHz": 1.07, "highest_NQR_line_MHz": 0.316}, "Mn2": {"Vzz_1e21_V_per_m2": -0.73, "asymmetry": 0.47, "isotope": "55Mn", "quadrupole_coupling_size_MHz": 5.79, "highest_NQR_line_MHz": 1.67}, "Mn3": {"Vzz_1e21_V_per_m2": -0.25, "asymmetry": 0.04, "isotope": "55Mn", "quadrupole_coupling_size_MHz": 1.98, "highest_NQR_line_MHz": 0.593}, "I1": {"Vzz_1e21_V_per_m2": -4.21, "asymmetry": 0.18, "Vzz_axis": "at 54° to its shortest bond (to Mn)", "isotope": "127I", "quadrupole_coupling_size_MHz": 70.0, "highest_NQR_line_MHz": 20.9}, "I2": {"Vzz_1e21_V_per_m2": 15.9, "asymmetry": 0.8, "Vzz_axis": "at 16° to its shortest bond (to Ag)", "isotope": "127I", "quadrupole_coupling_size_MHz": 264, "highest_NQR_line_MHz": 72.2}, "I3": {"Vzz_1e21_V_per_m2": -4.13, "asymmetry": 0.13, "Vzz_axis": "at 58° to its shortest bond (to Mn)", "isotope": "127I", "quadrupole_coupling_size_MHz": 68.8, "highest_NQR_line_MHz": 20.6}, "I4": {"Vzz_1e21_V_per_m2": -8.88, "asymmetry": 0.41, "Vzz_axis": "at 52° to its shortest bond (to Mn)", "isotope": "127I", "quadrupole_coupling_size_MHz": 148, "highest_NQR_line_MHz": 43.0}}}, "structure": {"cell": {"a": 7.131, "b": 12.448, "c": 13.878, "beta": 99.35}, "sites": [["Ag", "2a", 0, 0, 0], ["Mn", "2d", 0, 0.5, 0.5], ["Mn", "4g", 0, 0.331, 0], ["Mn", "4h", 0, 0.1664, 0.5], ["I", "4i", 0.1274, 0, 0.3776], ["I", "4i", 0.2956, 0, 0.8795], ["I", "8j", 0.128, 0.3335, 0.3781], ["I", "8j", 0.2141, 0.1712, 0.1241]], "relaxed_in": "r²SCAN+U+rVV10 (U = 1.7 eV on Mn)", "starting_structure": "a calculated one from the Alexandria database"}, "ground_state": {"method": "r²SCAN+U+rVV10", "program": "dft", "energy_above_hull_meV_per_atom": 14, "magnetic_order": "ferromagnetic", "kind_of_order_is_decided_in_this_method": false}, "notes_on_the_results": {"notes": ["By Löwdin's projections, I1's p orbital along the axis of Vzz holds 1.86 electrons, and the two across it 1.83 each on average; I2's p orbital along the axis of Vzz holds 1.74 electrons, and the two across it 1.84 each on average; I4's p orbital along the axis of Vzz holds 1.86 electrons, and the two across it 1.80 each on average. These counts move charge from anions to cations, so they compare only between sites with like neighbours, and to about 0.03 electron. In our tests an imbalance of under 0.2 electron followed the gradient poorly.", "At Ag, Mn1, Mn2 and Mn3, a coarser mesh of k-points may change the gradient by up to a quarter, or by 0.04 × 10²¹ V/m² where it is small.", "Where the asymmetry is near 1, Vzz's sign and axis say little.", "The remaining notes are on the crystal's structure and ground state.", "The crystal's relaxation moved far from the starting structure.", "The magnetic order is undecided, since the lowest states are too close to rank with confidence.", "The electrons with a U may settle in several states, and this is the lowest that a search found in this cell.", "The ground state's Fermi level lies about 0.2 eV below a gap of about 2.4 eV, with 1 hole between them for every 18 atoms.", "The crystal comes out as a metal with its U, which suits insulators: a U favours moments, and an order of charges or orbitals that would open a gap can be missed."]}, "run_times": {"this_property": ["r²SCAN+U+rVV10 single point with electric field gradients, 2 runs (18 atoms, spin-polarised): 76 s (144 k-points) and 22 min (324 k-points) on 16 vCPUs.", "r²SCAN+U+rVV10 single point (18 atoms, 160 k-points, spin-polarised): 1.8 min on 16 vCPUs (AMD EPYC).", "Together these used 6.7 vCPU-hours."]}}